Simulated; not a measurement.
{"formula": "CdCrO4", "space_group": "C2/m", "property": "spin–orbit splittings at the band edges", "method": {"name": "r²SCAN with spin–orbit coupling", "program": "dft", "known_error": "In our tests on 11 semiconductors with no atom heavier than tellurium, r²SCAN's split-off energies were typically 5% under the measured ones (in Carrier and Wei, arXiv:cond-mat/0403409), while its gaps are usually too narrow, and its spin splittings have had only one test against measurement (Sakano et al., arXiv:1205.3005)."}, "notes": ["The bands, and so the gap, were made self-consistent with spin–orbit coupling, with no atom moved.", "The crystal has an inversion, which with time reversal keeps every level twofold, so no band's spins are split.", "Coordinates of k are in the reciprocal axes of the conventional cell.", "The remaining notes are on the crystal's structure and ground state.", "A real form can lie above another if it is made at high pressure or temperature. DFT can also misrank two forms, as r²SCAN puts rutile above anatase, and hcp Co above bcc.", "In a chromate or an alkali metal's vanadate, the gap in r²SCAN can be too wide, as four were by 15 to 23% in our tests."], "values": {"r²SCAN_gap_without_the_coupling_eV": 2.68, "r²SCAN_gap_with_the_coupling_eV": 2.68, "valence_top_at": "zone-boundary point k = (1, 0, −0.5)", "conduction_bottom_at": "Γ", "valence_spin_splitting_meV": 0, "valence_spin_splitting_coefficient_α_eV_Å": 0, "conduction_spin_splitting_meV": 0, "conduction_spin_splitting_coefficient_α_eV_Å": 0}, "structure": {"cell": {"a": 10.423, "b": 9.696, "c": 7.078, "beta": 101.68}, "sites": [["Cd", "4g", 0, 0.1871, 0], ["Cd", "4i", 0.2115, 0, 0.3721], ["Cr", "4h", 0, 0.2547, 0.5], ["Cr", "4i", 0.2731, 0, 0.915], ["O", "4i", 0.1455, 0, 0.0373], ["O", "4i", 0.214, 0, 0.6859], ["O", "8j", 0.0448, 0.1583, 0.328], ["O", "8j", 0.1231, 0.3483, 0.5997], ["O", "8j", 0.1421, 0.3619, 0.0243]], "relaxed_in": "r²SCAN", "starting_structure": "a calculated one from the Materials Project"}, "ground_state": {"method": "r²SCAN", "program": "dft", "energy_above_hull_meV_per_atom": 15, "magnetic_order": "none"}, "notes_on_the_results": {"notes": ["Without the coupling, neither edge is a threefold level that lies clear of the other bands, so no split-off energy is given.", "The remaining notes are on the crystal's structure and ground state.", "The crystal lies 15 meV per atom above another structure of this formula, one from the Materials Project in space group Cmcm."]}, "run_times": {"this_property": ["r²SCAN+SOC single point with band energies (24 atoms, 30 k-points, with a search for the band edges over many further k-points): 30 s on 16 vCPUs (AMD EPYC)."]}}